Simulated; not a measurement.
{"material": "amorphous Hf₈₃Pb₁₂Si₅ oxide", "family": "optical oxide films and glasses", "design": {"base": "Hf", "second": "Si", "second_percent": 5, "third": "Pb", "third_percent": 12, "fourth": null, "fourth_percent": 0}, "nominal_atomic_percent": {"Hf": 28.82, "O": 65.28, "Pb": 4.17, "Si": 1.74}, "method": "One cell of this glass, which learned potentials quenched from the melt and DFT then relaxed. One cell's values scatter about the glass's. Springs kept the hot anions from pairing. So fast a quench leaves more disorder than a real glass has, and the composition may really crystallise or unmix. VASP then calculated the cells in r²SCAN+rVV10 at one k-point, without spin. A cell counts as relaxed if no force is over 0.15 eV/Å. A learned potential proposes how the ions follow a strain or a field, and directions in which it slides are pinned. That can leave one cell's modulus a fifth too high. The moduli are Voigt's averages, an upper bound. Neighbours are counted within 1.32 times the cation's usual distance to its three nearest anions, and their means are over the cations. The mean bond length averages each kind of bond's median. The formation energy is from the elements' crystals and molecules, whose runs had their own cutoff and k-meshes, with no correction. The electrons' responses are plain r²SCAN's. The spectrum is of independent electrons on a finer mesh, with the empty bands raised by HSE06's shift. Tauc's line is fitted where α is 30,000 to 200,000 per cm, and no gap is given where it ends well below the cells' lowest transitions. The index is at 633 nm, from ε∞ in a finite field, with that spectrum's dispersion.", "check_against_measurements": {"summary": "Against measurements on dense films and bulk glasses of oxides and oxynitrides, this method's mean error, and its root-mean-square error in a change, were: density 1% low and 5% (45 cases); Young's modulus 18% low and 21% (29 cases); index 1% high and 3% (34 cases); dielectric constant κ 3% low and 37% (76 cases); Tauc gap 13% low and 23% (31 cases, and 1 with no value). Over amorphous materials of all sorts, they were 1% high and 2% for 50 bond lengths, and 1% high and 13% for 53 coordination numbers. No formation energy or thermal conductivity was compared.", "properties": {"density": {"bar": "met", "least_change_taken_as_resolved": "12%"}, "Young's modulus": {"bar": "missed, with an error in a change of 21% (23% among films), against a bar of 11% and 64% for predicting no change", "least_change_taken_as_resolved": "26%"}, "refractive index": {"bar": "missed, with an error in a change of 4.1% among films, against a bar of 3.5% and 19% for predicting no change", "least_change_taken_as_resolved": "7%"}, "dielectric constant κ": {"bar": "missed, with an error in a change of 37% (45% among films), against a bar of 15% and 90% for predicting no change", "least_change_taken_as_resolved": "57%"}, "Tauc gap": {"bar": "missed, with an error in a change of 23%, against a bar of 9% and 39% for predicting no change", "least_change_taken_as_resolved": "26%"}, "mean bond length": {"bar": "missed, with an error in a change of 2.7% among films, against a bar of 2% and 22% for predicting no change", "least_change_taken_as_resolved": "4%"}, "mean coordination number": {"bar": "missed, with an error in a change of 13% (15% among films), against a bar of 10% and 69% for predicting no change", "least_change_taken_as_resolved": "17%"}}}, "atoms_in_the_cell": {"Hf": 29, "O": 66, "Pb": 4, "Si": 2}, "density_g_per_cm3": 8.627, "youngs_modulus_gpa": 126.767, "mean_coordination": 5.971, "mean_bond_length_angstrom": 2.14, "formation_energy_ev_per_atom": -3.479, "static_dielectric_constant": 17.948, "refractive_index": 2.064, "tauc_gap_ev": 4.935, "bulk_modulus_gpa": 108.62, "shear_modulus_gpa": 48.552, "electronic_dielectric_constant": 4.121, "hse06_gap_between_levels_at_gamma_ev": 4.858, "failures": [], "structure_from_the_learned_potential": {"cubic_cell_side_angstrom": 11.141, "positions_angstrom": {"Hf": [[3.448, 2.749, 1.05], [9.262, 0.14, 2.101], [1.096, 5.224, 0.795], [10.011, 3.108, 2.976], [4.762, 10.396, 7.39], [3.366, 8.751, 3.043], [7.732, 4.359, 5.27], [9.316, 7.825, 5.483], [0.854, 6.547, 4.173], [1.129, 9.189, 6.315], [3.926, 1.305, 4.491], [4.987, 3.264, 6.886], [6.078, 9.166, 0.979], [0.352, 6.963, 9.313], [4.699, 6.237, 1.394], [4.06, 4.621, 3.896], [7.509, 8.1, 8.796], [8.603, 6.203, 10.973], [7.614, 3.83, 8.921], [6.724, 10.496, 3.953], [3.354, 4.526, 9.678], [1.237, 3.36, 5.098], [9.956, 0.474, 5.658], [10.445, 9.759, 9.75], [5.372, 1.309, 9.996], [8.177, 7.072, 2.792], [7.09, 3.509, 1.583], [11.046, 8.558, 1.69], [1.412, 0.256, 2.714]], "O": [[4.117, 8.2, 0.985], [3.731, 4.505, 7.77], [2.509, 1.015, 1.219], [8.804, 0.879, 7.184], [3.982, 6.749, 3.322], [5.711, 8.709, 8.102], [1.877, 3.642, 10.958], [11.13, 4.576, 3.972], [7.978, 1.652, 9.642], [5.278, 10.677, 11.119], [10.506, 2.225, 4.775], [10.067, 9.59, 5.889], [10.165, 7.47, 3.543], [0.097, 7.255, 5.912], [9.438, 4.612, 6.307], [2.02, 6.086, 10.142], [8.491, 10.119, 8.986], [8.588, 2.034, 1.581], [7.815, 4.127, 10.918], [8.321, 5.343, 1.764], [7.792, 8.635, 4.238], [8.016, 6.182, 4.622], [10.565, 5.792, 10.771], [1.892, 9.517, 1.844], [5.573, 2.383, 0.731], [1.074, 6.865, 2.103], [10.925, 1.428, 2.206], [3.049, 10.698, 3.87], [0.573, 8.752, 8.25], [9.242, 7.718, 1.165], [0.762, 0.073, 6.243], [5.241, 9.498, 2.923], [0.524, 8.477, 10.861], [4.533, 1.245, 6.493], [8.048, 3.415, 3.581], [4.756, 5.323, 10.756], [7.093, 3.425, 6.933], [7.643, 5.899, 9.09], [7.04, 7.96, 10.744], [3.391, 3.161, 5.432], [7.944, 7.629, 6.893], [9.653, 3.565, 8.686], [5.799, 9.956, 5.664], [3.725, 2.488, 10.156], [10.833, 10.157, 2.986], [3.99, 2.774, 3.03], [0.208, 0.326, 9.381], [1.81, 1.76, 4.034], [5.659, 4.729, 2.424], [2.251, 5.191, 4.728], [0.102, 5.573, 7.992], [8.635, 0.26, 4.098], [0.562, 3.271, 6.975], [2.986, 9.605, 6.918], [5.731, 3.059, 8.882], [7.501, 10.268, 1.927], [6.361, 0.319, 8.329], [3.028, 4.809, 1.775], [10.02, 10.298, 0.506], [5.791, 1.074, 3.917], [6.392, 7.281, 1.949], [1.942, 8.301, 4.51], [3.898, 0.199, 9.005], [5.591, 4.537, 5.267], [10.894, 3.956, 1.427], [9.505, 7.769, 9.47]], "Pb": [[5.93, 7.682, 5.781], [10.351, 2.303, 10.684], [2.954, 9.896, 10.784], [1.824, 1.19, 8.074]], "Si": [[10.49, 4.261, 7.475], [7.959, 0.478, 8.504]]}}, "structure_relaxed_by_dft": {"cubic_cell_side_angstrom": 11.106, "positions_angstrom": {"Hf": [[3.444, 2.741, 1.037], [9.211, 0.179, 2.089], [1.148, 5.289, 0.766], [9.949, 3.172, 2.951], [4.754, 10.334, 7.362], [3.335, 8.717, 3.008], [7.682, 4.322, 5.283], [9.276, 7.815, 5.464], [0.839, 6.529, 4.17], [1.098, 9.175, 6.278], [3.902, 1.296, 4.466], [4.946, 3.246, 6.861], [6.052, 9.139, 0.965], [0.356, 6.929, 9.253], [4.7, 6.219, 1.371], [4.045, 4.611, 3.882], [7.496, 8.071, 8.771], [8.58, 6.177, 10.939], [7.58, 3.802, 8.918], [6.701, 10.446, 3.923], [3.376, 4.478, 9.604], [1.213, 3.351, 5.086], [9.924, 0.499, 5.631], [10.436, 9.721, 9.741], [5.398, 1.312, 9.956], [8.171, 7.001, 2.791], [7.055, 3.486, 1.593], [10.987, 8.559, 1.703], [1.385, 0.271, 2.705]], "O": [[4.097, 8.168, 0.979], [3.661, 4.51, 7.69], [2.457, 1.024, 1.181], [8.837, 0.912, 7.216], [3.962, 6.718, 3.302], [5.67, 8.654, 8.09], [1.826, 3.618, 10.871], [11.035, 4.61, 4.018], [7.778, 1.671, 9.633], [5.287, 10.666, 11.077], [10.469, 2.232, 4.705], [10.019, 9.587, 5.873], [10.142, 7.487, 3.525], [0.078, 7.232, 5.908], [9.363, 4.521, 6.35], [2.039, 6.063, 10.084], [8.476, 10.12, 8.997], [8.563, 2.065, 1.572], [7.653, 4.207, 10.907], [8.418, 5.24, 1.819], [7.753, 8.586, 4.194], [8.048, 6.138, 4.638], [10.542, 5.764, 10.73], [1.845, 9.496, 1.834], [5.54, 2.363, 0.728], [1.094, 6.863, 2.112], [10.887, 1.47, 2.155], [3.041, 10.663, 3.821], [0.554, 8.716, 8.214], [9.2, 7.68, 1.161], [0.764, 0.096, 6.171], [5.225, 9.442, 2.898], [0.519, 8.408, 10.836], [4.483, 1.226, 6.468], [7.978, 3.375, 3.607], [4.745, 5.308, 10.707], [7.043, 3.362, 6.937], [7.656, 5.892, 9.027], [7.016, 7.931, 10.704], [3.372, 3.154, 5.404], [7.89, 7.637, 6.854], [9.625, 3.514, 8.751], [5.76, 9.901, 5.626], [3.699, 2.458, 10.119], [10.775, 10.171, 3.011], [3.971, 2.765, 3.008], [0.433, 0.223, 9.448], [1.801, 1.763, 4.011], [5.643, 4.717, 2.431], [2.228, 5.163, 4.68], [0.098, 5.508, 7.97], [8.588, 0.262, 4.088], [0.529, 3.201, 6.957], [2.934, 9.622, 6.916], [5.63, 3.132, 8.862], [7.477, 10.242, 1.903], [6.34, 0.309, 8.23], [3.029, 4.789, 1.725], [10.012, 10.246, 0.539], [5.769, 1.066, 3.905], [6.411, 7.221, 1.902], [1.933, 8.285, 4.505], [3.91, 0.191, 8.977], [5.565, 4.545, 5.274], [10.977, 3.979, 1.462], [9.483, 7.745, 9.436]], "Pb": [[5.865, 7.618, 5.757], [10.761, 2.351, 10.768], [2.886, 9.896, 10.704], [1.918, 1.168, 8.015]], "Si": [[10.433, 4.184, 7.503], [7.924, 0.5, 8.489]]}}, "run_times": ["melt and quench on the learned potential PET-MAD-S 1.6 (with VASP's single points, to correct its pressure), 6 runs (100 to 101 atoms): 3,906 to 8,956 s each on 4 vCPUs (AMD EPYC, Intel Xeon).", "r²SCAN+rVV10 relaxation in VASP, 6 runs (100 to 101 atoms): 394 to 1,615 s each on 16 vCPUs (AMD EPYC, Intel Xeon).", "r²SCAN response to a field in VASP, 4 runs (100 to 101 atoms): 1,099 to 2,456 s each on 16 vCPUs (AMD EPYC, Intel Xeon).", "r²SCAN+rVV10 force constants in VASP, 4 runs (100 to 101 atoms): 523 to 1,392 s each on 16 vCPUs (AMD EPYC, Intel Xeon).", "r²SCAN+rVV10 elastic constants in VASP, 6 runs (100 to 101 atoms): 1,023 to 1,845 s each on 16 vCPUs (AMD EPYC).", "HSE06 levels in VASP, 4 runs (100 to 101 atoms): 313 to 483 s each on 16 vCPUs (AMD EPYC, Intel Xeon).", "r²SCAN optical spectrum in VASP, 4 runs (100 to 101 atoms): 576 to 1,208 s each on 16 vCPUs (AMD EPYC, Intel Xeon)."]}